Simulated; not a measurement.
{"formula": "HfTi2Te", "space_group": "Pnma", "property": "magnetic ground state among collinear orders", "method": {"name": "r²SCAN", "program": "dft", "known_error": "On metals with no moment on V to Ni or in an f shell in our tests, it told rightly whether a magnet has a net moment or is an antiferromagnet in 4 of 7, gave moments to 7 of 18 that have no magnetic order, and made weak magnets' moments several times too large. Its competing phases and elements may have used any of our builds. Put on one zero, their energies agreed within 0.13 meV per atom in nine of ten, but about one magnetic run in fifty ended in another state."}, "notes": ["The moments are spins alone, and a site's is that within a sphere whose radius is about 0.4 of its atom's shortest bond.", "A label such as Ti1 counts that element's sites, in the structure's order.", "The polarisation is averaged over about 0.1 eV.", "The values leave out spin–orbit coupling.", "This is the lowest state found from eight collinear starts."], "caution": "Some of these results are doubtful; see the notes after them.", "structure": {"cell": {"a": 7.066, "b": 3.79, "c": 11.734}, "sites": [["Hf", "4c", 0.2376, 0.25, 0.1776], ["Ti", "4c", 0.3255, 0.25, 0.4881], ["Ti", "4c", 0.4604, 0.25, 0.9157], ["Te", "4c", 0.0759, 0.25, 0.8247]], "relaxed_in": "r²SCAN", "starting_structure": "a calculated one from the Alexandria database"}, "values": {"magnetic_order": "ferrimagnetic", "kind_of_order_is_decided_in_this_method": false, "net_moment_μB_per_formula_unit": 0.02, "magnetisation_T": 0.003, "site_moments_μB": {"Ti1": 0.07, "Ti2": -0.08}, "spin_polarisation_at_fermi_level_percent": 0}, "ground_state": {"method": "r²SCAN", "program": "dft", "energy_above_hull_meV_per_atom": 40}, "notes_on_the_results": {"notes": ["Its moments are too faint for the states to be ranked, so the kind of order isn't decided.", "Spins are parallel out to 2.80 Å, and opposed in all of the Ti1–Ti2 pairs at 2.82 Å and in all at 2.90 Å. DFT often gives a metal weak moments that the real one lacks, so this one's may not be real."]}}